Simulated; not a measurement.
{"material": "amorphous SiO₂/largely crystalline HfO₂ with an oxide layer of 75% Sr and 25% Y", "family": "dipole layers between amorphous silica and largely crystalline hafnia", "design": {"dopant": "Y", "codopant": "Sr", "share": 75}, "added_cations_1e14_per_cm2": {"Sr": 5.44, "Y": 1.81}, "method": "Learned potentials made this structure. NEP89 quenched the two films, and PET-MAD relaxed them, and then, with every mass set to 25 u, melted the middle of the stack at 5000 K, held it at 3200 K for 4.5 ps, cooled it to 1400 K in 9 ps and then to 100 K, and relaxed it. r²SCAN at 500 eV (PAW, Γ point, dipole correction) then relaxed it for up to 12 steps, towards 0.12 eV/Å. Atoms tagged 0 stayed where the potentials put them, and those tagged 2 moved as one body. The undoped stacks' and crystalline oxides' values were calculated beforehand in the DFT code, with the same PAW files. A threshold shift is the vacuum step of a blank, which is the same stack with a layer of HfO₂, less this stack's.", "check_against_measurements": "This method missed its check: for six elements, differences between mean shifts were 0.32 V off, where 0.25 was allowed and predicting no change gives 0.44. That supports a large change's direction, and not its size. The other quantities are unchecked. Measured with Sr alone, in other stacks: the most negative of five caps of unknown dose (Kirsch et al., Applied Physics Letters, 2008), whose shifts were 0.25 to 0.6 V in size (Sivasubramani et al., VLSI Symposium 2007). Measured with Y alone, in other stacks: −0.14 V for 0.1 nm of its oxide, and −0.22 V for 0.7 nm (Zheng et al., IEEE Transactions on Electron Devices, 2022).", "limits": "There is no silicon channel, gate metal or fixed charge, and the layer was put at the interface by hand. The potentials have no explicit long-range electrostatics. PET-MAD's energies favour large dipoles more than r²SCAN's do, so it probably exaggerates differences between layers. The slab's free faces can set its gap. The melt's height is fixed by an assumed volume for each oxide, which the added thickness mostly repeats.", "note": "This is one small glass. Its step scatters from glass to glass by 0.6 to 1.2 V, depending on the layer, so only the mean of many is a prediction. A state's shares are as the DFT code divides it among the atoms, and another division would give other shares.", "zero_of_the_shifts": "The blank only adds HfO₂ to HfO₂, which should shift nothing, yet its vacuum step lies 0.26 ± 0.05 V from that of the stack with no layer, for an unknown cause. So the zero of these shifts is unsure by about that much, and those from the blank were mostly more negative than the measured ones.", "threshold_shift_of_all_cells_V": {"mean": -1.021, "standard_error": 0.069, "cells": 126, "mean_from_the_stack_with_no_layer": -0.76}, "r2SCAN": {"vacuum_step_hafnia_less_silica_eV": -0.217, "slab_gap_eV": 3.992, "highest_filled_state_shares": {"O": 0.94, "Si": 0.01, "Hf": 0.03, "Y": 0.02, "Sr": 0.0}, "lowest_empty_state_shares": {"O": 0.69, "Si": 0.23, "Hf": 0.0, "Y": 0.01, "Sr": 0.08}, "threshold_shift_V": -1.198, "largest_force_left_eV_per_angstrom": 0.086, "dopants": {"Sr": {"effective_coordination_number": 5.06, "oxygen_bond_angstrom": 2.511, "share_of_its_oxygens_on_Si": 0.68, "share_of_its_oxygens_on_Hf": 0.44}, "Y": {"effective_coordination_number": 4.55, "oxygen_bond_angstrom": 2.243, "share_of_its_oxygens_on_Si": 0.64, "share_of_its_oxygens_on_Hf": 0.45}}, "Si_O_Si_bridges": 39, "oxygens_on_one_Si": 18, "O_O_bonds": 0}, "structure_from_the_learned_potentials": {"cell_angstrom": [10.5, 10.5, 29.0], "elements": "O O O O O Si Si O Si Si Si O Si Si O O O Si O Si Si O O Si Si Si O O O O O Si O O O O O O O O Si O O O Si O O O O O O O O Si O O O Si Si O Si Si Si O Si O Si O O O O O Hf O O O Hf O Hf O O O O O O O Hf O O O Hf Hf O O O O Hf O O O O O O Hf Hf O Hf O Hf O O Hf O O Hf Hf O O Hf O Hf O Hf O Hf O Hf O O Hf O Hf O O Hf O O O O O O O Hf Hf O O Y Sr Sr Sr Sr O O Sr O O O O O Y Sr", "tags": "10101100000011110010110100110001001100111010000101011100101101001011011021122222121211221221222121211111111222211122211221121112221212122121121111111111111111111", "positions_angstrom": [[8.516, 9.984, 12.988], [6.463, 9.793, 5.138], [7.126, 1.954, 19.512], [7.145, 3.904, 5.519], [10.314, 6.319, 16.5], [9.385, 0.709, 8.919], [5.062, 9.721, 5.977], [4.737, 3.018, 6.062], [2.286, 0.317, 6.056], [1.471, 7.931, 7.325], [6.609, 5.971, 8.412], [3.157, 4.156, 7.793], [4.517, 5.186, 14.47], [9.362, 7.645, 16.362], [1.44, 8.244, 8.904], [3.66, 6.333, 15.278], [5.326, 6.929, 8.037], [5.747, 4.28, 6.254], [2.151, 0.314, 12.923], [3.699, 2.698, 7.252], [0.406, 8.605, 10.092], [0.698, 5.62, 12.333], [3.79, 0.089, 5.42], [0.319, 5.768, 10.837], [8.681, 3.822, 6.087], [6.807, 9.943, 8.406], [9.984, 9.894, 9.668], [2.587, 8.304, 13.63], [4.597, 8.189, 5.867], [6.177, 4.528, 7.805], [0.676, 4.201, 8.431], [4.206, 2.345, 10.029], [8.748, 3.639, 7.707], [8.982, 10.395, 5.199], [8.187, 5.843, 13.124], [6.598, 5.924, 9.996], [1.889, 9.407, 6.768], [8.011, 6.479, 7.691], [9.75, 2.14, 9.627], [7.749, 0.651, 8.955], [2.141, 4.235, 9.084], [4.516, 2.015, 8.471], [4.102, 0.418, 15.251], [9.978, 0.842, 7.416], [9.97, 1.032, 5.8], [5.452, 10.163, 7.516], [8.366, 7.775, 5.376], [2.671, 3.017, 10.035], [2.732, 6.909, 7.073], [1.233, 8.932, 11.425], [0.962, 0.732, 5.192], [3.906, 8.981, 11.461], [5.13, 3.193, 11.0], [2.483, 9.33, 12.407], [9.45, 2.54, 5.44], [2.49, 1.681, 6.93], [6.334, 8.508, 13.75], [7.912, 9.303, 5.718], [6.984, 9.949, 13.373], [6.044, 9.379, 9.78], [9.066, 6.73, 6.431], [5.632, 0.515, 15.828], [4.341, 6.862, 6.728], [4.889, 5.607, 5.823], [5.074, 10.023, 10.934], [9.337, 5.275, 5.749], [9.774, 3.64, 8.979], [5.993, 0.043, 12.149], [0.046, 7.358, 6.761], [1.898, 5.554, 10.035], [9.631, 4.653, 10.276], [7.828, 9.237, 7.351], [9.675, 9.356, 22.322], [9.217, 5.808, 19.843], [3.926, 3.794, 17.987], [0.288, 0.606, 22.042], [7.007, 7.605, 23.412], [5.855, 2.356, 23.852], [4.416, 2.354, 22.332], [3.047, 9.347, 23.794], [9.641, 9.39, 20.259], [0.603, 5.856, 23.858], [0.784, 3.713, 16.423], [5.856, 5.859, 23.852], [9.445, 0.706, 17.846], [1.18, 3.63, 19.203], [7.008, 4.106, 23.418], [3.046, 5.85, 23.806], [7.244, 9.664, 19.57], [0.289, 4.104, 22.045], [9.672, 2.356, 22.324], [2.929, 7.55, 19.582], [3.01, 0.604, 21.847], [5.536, 4.104, 22.036], [3.047, 2.346, 23.811], [9.083, 3.742, 17.86], [9.674, 5.856, 22.32], [6.606, 0.562, 14.527], [0.604, 2.353, 23.861], [5.81, 9.573, 16.597], [9.504, 2.38, 20.288], [5.845, 1.887, 16.663], [1.826, 6.053, 18.854], [5.449, 2.467, 18.558], [6.964, 6.638, 14.26], [4.276, 9.213, 20.225], [0.732, 9.919, 17.614], [5.537, 7.602, 22.026], [4.418, 5.852, 22.331], [3.013, 7.592, 21.846], [8.294, 2.36, 23.79], [8.452, 7.804, 19.599], [6.41, 4.251, 18.981], [4.103, 7.842, 17.966], [1.756, 7.601, 23.431], [1.754, 4.101, 23.438], [8.263, 4.106, 21.833], [5.146, 5.802, 13.053], [0.28, 4.919, 17.951], [8.263, 0.61, 21.832], [7.004, 0.606, 23.415], [9.277, 1.843, 14.717], [3.031, 0.419, 19.718], [8.294, 9.356, 23.782], [2.932, 4.234, 19.686], [7.872, 7.154, 15.985], [8.641, 0.625, 19.693], [3.011, 4.094, 21.854], [0.604, 9.354, 23.859], [4.42, 9.352, 22.324], [1.833, 1.014, 18.315], [1.756, 0.602, 23.433], [3.737, 3.785, 14.372], [0.291, 7.606, 22.037], [8.201, 3.882, 19.67], [5.856, 9.356, 23.845], [8.295, 5.86, 23.784], [4.002, 2.387, 20.183], [8.265, 7.604, 21.83], [4.079, 5.896, 20.21], [6.726, 7.379, 18.786], [5.534, 0.606, 22.03], [9.887, 2.211, 16.473], [5.616, 9.126, 18.58], [1.794, 9.23, 19.38], [5.957, 5.146, 15.282], [3.69, 8.602, 15.62], [4.333, 6.45, 10.939], [4.19, 1.79, 13.128], [7.351, 4.338, 11.605], [1.196, 6.375, 14.472], [10.153, 7.186, 10.335], [4.615, 0.519, 18.507], [2.799, 2.328, 16.331], [9.496, 8.325, 17.878], [9.963, 8.716, 15.309], [4.133, 0.811, 10.61], [1.877, 8.775, 16.575], [0.788, 0.789, 15.992], [10.321, 0.031, 14.078], [5.422, 5.803, 17.531]]}, "structure_after_r2SCAN": {"cell_angstrom": [10.5, 10.5, 29.0], "elements": "O O O O O Si Si O Si Si Si O Si Si O O O Si O Si Si O O Si Si Si O O O O O Si O O O O O O O O Si O O O Si O O O O O O O O Si O O O Si Si O Si Si Si O Si O Si O O O O O Hf O O O Hf O Hf O O O O O O O Hf O O O Hf Hf O O O O Hf O O O O O O Hf Hf O Hf O Hf O O Hf O O Hf Hf O O Hf O Hf O Hf O Hf O Hf O O Hf O Hf O O Hf O O O O O O O Hf Hf O O Y Sr Sr Sr Sr O O Sr O O O O O Y Sr", "tags": "10101100000011110010110100110001001100111010000101011100101101001011011021122222121211221221222121211111111222211122211221121112221212122121121111111111111111111", "positions_angstrom": [[8.732, 10.138, 12.871], [6.463, 9.793, 5.138], [7.441, 2.062, 19.445], [7.145, 3.904, 5.519], [10.723, 6.489, 16.371], [9.404, 0.7, 8.93], [5.062, 9.721, 5.977], [4.737, 3.018, 6.062], [2.286, 0.317, 6.056], [1.471, 7.931, 7.325], [6.609, 5.971, 8.412], [3.157, 4.156, 7.793], [4.872, 5.224, 14.434], [9.714, 7.776, 16.287], [1.43, 8.228, 8.899], [4.085, 6.387, 15.285], [5.326, 6.929, 8.037], [5.747, 4.28, 6.254], [2.319, 0.218, 12.995], [3.699, 2.698, 7.252], [0.452, 8.606, 10.128], [0.812, 5.488, 12.34], [3.79, 0.089, 5.42], [0.355, 5.746, 10.881], [8.681, 3.822, 6.087], [6.807, 9.943, 8.406], [10.023, 9.891, 9.678], [2.761, 8.133, 13.571], [4.597, 8.189, 5.867], [6.177, 4.528, 7.805], [0.676, 4.201, 8.431], [4.202, 2.344, 10.027], [8.748, 3.639, 7.707], [8.982, 10.395, 5.199], [8.423, 5.95, 12.97], [6.614, 5.918, 9.991], [1.889, 9.407, 6.768], [8.011, 6.479, 7.691], [9.761, 2.14, 9.623], [7.764, 0.645, 8.945], [2.141, 4.231, 9.086], [4.516, 2.015, 8.471], [4.367, 0.486, 15.214], [9.978, 0.842, 7.416], [9.97, 1.032, 5.8], [5.452, 10.163, 7.516], [8.366, 7.775, 5.376], [2.655, 2.985, 10.013], [2.732, 6.909, 7.073], [1.363, 8.956, 11.397], [0.962, 0.732, 5.192], [4.024, 8.973, 11.475], [5.109, 3.228, 10.983], [2.6, 9.239, 12.432], [9.45, 2.54, 5.44], [2.49, 1.681, 6.93], [6.613, 8.576, 13.676], [7.912, 9.303, 5.718], [7.206, 10.035, 13.278], [6.078, 9.355, 9.765], [9.066, 6.73, 6.431], [5.909, 0.607, 15.754], [4.341, 6.862, 6.728], [4.889, 5.607, 5.823], [5.153, 10.033, 10.936], [9.337, 5.275, 5.749], [9.778, 3.645, 8.986], [6.131, 0.081, 12.089], [0.046, 7.358, 6.761], [1.913, 5.554, 10.022], [9.649, 4.662, 10.28], [7.828, 9.237, 7.351], [10.018, 9.462, 22.241], [9.582, 5.903, 19.721], [4.258, 3.91, 17.918], [0.631, 0.713, 21.961], [7.35, 7.712, 23.332], [6.199, 2.462, 23.771], [4.759, 2.461, 22.251], [3.39, 9.454, 23.714], [9.976, 9.508, 20.166], [0.946, 5.963, 23.777], [1.101, 3.912, 16.318], [6.199, 5.966, 23.771], [9.732, 0.836, 17.766], [1.512, 3.766, 19.065], [7.351, 4.213, 23.337], [3.389, 5.957, 23.725], [7.556, 9.756, 19.512], [0.632, 4.211, 21.964], [10.016, 2.463, 22.244], [3.27, 7.666, 19.518], [3.353, 0.711, 21.766], [5.879, 4.211, 21.955], [3.39, 2.453, 23.73], [9.408, 3.883, 17.792], [10.017, 5.963, 22.24], [6.836, 0.665, 14.416], [0.947, 2.46, 23.781], [6.156, 9.682, 16.519], [9.84, 2.478, 20.202], [6.133, 1.984, 16.577], [2.132, 6.195, 18.814], [5.771, 2.572, 18.487], [7.277, 6.712, 14.186], [4.618, 9.317, 20.141], [1.005, 10.056, 17.557], [5.88, 7.709, 21.946], [4.762, 5.959, 22.25], [3.356, 7.699, 21.765], [8.638, 2.466, 23.709], [8.763, 7.917, 19.533], [6.743, 4.35, 18.89], [4.423, 7.948, 17.875], [2.099, 7.708, 23.35], [2.097, 4.208, 23.357], [8.607, 4.212, 21.752], [5.436, 5.821, 12.991], [0.577, 5.106, 17.92], [8.606, 0.717, 21.752], [7.347, 0.713, 23.334], [9.527, 2.024, 14.695], [3.349, 0.515, 19.645], [8.638, 9.463, 23.702], [3.261, 4.354, 19.609], [8.255, 7.218, 15.857], [8.951, 0.731, 19.624], [3.354, 4.2, 21.773], [0.948, 9.46, 23.778], [4.764, 9.459, 22.243], [2.111, 1.137, 18.291], [2.099, 0.709, 23.352], [3.953, 3.901, 14.313], [0.635, 7.713, 21.956], [8.522, 3.974, 19.601], [6.199, 9.462, 23.764], [8.639, 5.966, 23.704], [4.335, 2.5, 20.098], [8.609, 7.71, 21.749], [4.424, 6.005, 20.118], [7.068, 7.49, 18.661], [5.877, 0.713, 21.949], [10.198, 2.382, 16.425], [5.941, 9.228, 18.49], [2.125, 9.335, 19.3], [6.333, 5.127, 15.183], [3.929, 8.643, 15.551], [4.396, 6.456, 10.977], [4.285, 1.798, 13.119], [7.364, 4.377, 11.656], [1.637, 5.872, 14.492], [10.214, 7.194, 10.442], [4.908, 0.623, 18.411], [3.083, 2.408, 16.364], [9.822, 8.382, 17.835], [10.186, 9.017, 15.375], [4.193, 0.811, 10.618], [2.182, 8.958, 16.521], [1.086, 0.975, 15.936], [10.526, 0.188, 14.054], [5.762, 5.902, 17.448]]}, "run_times": ["melt and quench of 2 cells with the learned potential PET-MAD, 64 runs (161 atoms): 2,506 to 7,075 s each on 4 vCPUs (AMD EPYC, Intel Xeon).", "r²SCAN relaxation, 128 runs (161 atoms): 135 to 1,122 s each on 16 vCPUs (AMD EPYC, Intel Xeon).", "HSE06 single point, 4 runs (161 atoms): 545 to 1,214 s each on 16 vCPUs (AMD EPYC, Intel Xeon)."]}